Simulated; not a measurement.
{"formula": "Rb2PdF6", "space_group": "P6_3mc", "property": "relaxed structure and formation energy", "method": {"name": "r²SCAN", "program": "dft", "known_error": "On oxides and halides in our tests, it missed measured formation enthalpies by 0.07 eV per atom and volumes by 1% on average. Its competing phases and elements may have used one too. Put on one zero, their energies agreed within 0.13 meV per atom in nine of ten, but about one magnetic run in fifty ended in another state."}, "notes": ["A learned potential took the relaxation's first steps, and DFT finished it. No distortion of lower symmetry was looked for, except any that an order of spins or orbitals brings, so the crystal may be unstable against one.", "The hull is built from a list of measured and predicted phases of these elements, in the same method. Most of those were relaxed by a learned potential and then loosely by DFT, which in a few left the potential's cell as it was.", "In our tests the cohesive energies of 22 transition metals missed by 0.4 eV per atom on average, and a compound carries its elements' errors in proportion.", "A label such as Rb1 counts that element's sites, in the structure's order.", "The formation energy is relative to bcc Rb, fcc Pd (ferromagnetic in r²SCAN, unlike the real metal; the moments lower it by about 10 meV per atom) and F₂ molecules.", "In our tests on compounds of Rh, Ir, Pd, Pt or Au with oxygen or a halogen, the gap in r²SCAN was typically 30 to 50% narrower than HSE06's, which may itself be too wide."], "values": {"formation_energy_eV_per_atom": -2.342, "energy_above_hull_meV_per_atom": 0, "cohesive_energy_eV_per_atom": 3.55, "band_gap_eV": 2.87, "gap_is_direct": true, "least_direct_gap_eV": 2.87, "density_g_per_cm3": 4.35, "volume_Å3_per_atom": 16.61, "magnetic_order": "none", "dimensions_of_bonding": 3, "is_polar": true, "nearest_neighbours_Å": {"Pd–F": 1.92, "Rb–F": 2.95}, "neighbours": {"Rb1": "12 F (3 at 2.95, 6 at 3.01 and 3 at 3.13 Å) [RbF₁₂ cuboctahedron]", "Rb2": "12 F (3 at 2.95, 6 at 2.99 and 3 at 3.01 Å) [RbF₁₂ anticuboctahedron]", "Pd": "6 F at 1.92 Å [PdF₆ octahedron]", "F1": "1 Pd at 1.92 Å and 4 Rb (1 at 2.95, 2 at 2.99 and 1 at 3.13 Å)", "F2": "1 Pd at 1.92 Å and 4 Rb (1 at 2.95 and 3 at 3.01 Å)"}, "shortest_distances_of_other_pairs_Å": {"Rb–Pd": 3.63}, "lowest_mixture_of_other_formulas": [{"formula": "Rb3PdF7", "space_group": "P4/mbm", "share_of_atoms": 0.611, "formation_energy_eV_per_atom": -2.433, "structure_is_by_analogy": true}, {"formula": "RbPdF5", "space_group": "P2_12_12_1", "share_of_atoms": 0.389, "formation_energy_eV_per_atom": -2.023, "structure_is_by_analogy": true}], "energy_above_that_mixture_meV_per_atom": -68}, "measured": ["Measured on Rb2PdF6 (Fm-3m): volume 17.48 Å³/atom (diffraction)."], "structure": {"cell": {"a": 5.972, "c": 9.681}, "sites": [["Rb", "2a", 0, 0, 0], ["Rb", "2b", "1/3", "2/3", 0.2291], ["Pd", "2b", "1/3", "2/3", 0.8476], ["F", "6c", 0.178, 0.822, 0.7385], ["F", "6c", 0.484, 0.516, 0.9626]], "relaxed_in": "r²SCAN", "before_relaxation": {"source": "a calculated one from the Materials Cloud three-dimensional crystals database, as copied in the data set Massive Atomic Diversity", "space_group": "P6_3mc", "cell": {"a": 5.977, "c": 9.718}, "sites": [["Rb", "2a", 0, 0, 0], ["Rb", "2b", "1/3", "2/3", 0.2307], ["Pd", "2b", "1/3", "2/3", 0.8486], ["F", "6c", 0.1777, 0.8223, 0.74], ["F", "6c", 0.4842, 0.5158, 0.9633]]}}, "notes_on_the_results": {"notes": ["Another structure of this formula, one built by analogy with a form of Rb₂PtF₆, in space group P-3m1, is level with the crystal, and its volume is about 3% smaller.", "Another structure of this formula, one from the Materials Project in space group Fm-3m, lies 2 meV per atom above the crystal, which counts as a tie, and its volume is about 4% larger.", "No moments survive from a start with parallel spins.", "The band gap is direct, at M. The conduction bands are as low at L, to within 0.01 eV."]}, "run_times": {"relaxation_and_ground_state": ["r²SCAN single point, 2 runs (18 atoms): 14 s (196 k-points) and 24 s (48 k-points, spin-polarised) on 4 vCPUs.", "r²SCAN relaxation (18 atoms, 48 k-points, 5 steps): 14 s on 4 vCPUs (Intel Xeon 6975P-C).", "r²SCAN single point with band energies, 2 runs (18 atoms, 48 k-points): 19 s (bands at 23 k-points) and 2.0 min (bands at 49 k-points) on 4 vCPUs.", "Together these used 13 vCPU-minutes."]}}